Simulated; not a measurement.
{"formula": "Cs2NbCl4F2", "space_group": "I4/mmm", "property": "magnetic ordering temperature, exchange couplings and magnons", "method": {"name": "r²SCAN+rVV10 fit to collinear orders' energies, with a classical Monte Carlo", "program": "The DFT code and UppASD 6.0.2", "known_error": "On insulators in our tests, it came within a quarter of the measured ordering temperature for 8 of 17, and was mostly too high."}, "notes": ["The couplings are from the energies of collinear orders, with the relaxed crystal held. 10 runs were made, in cells of up to 36 atoms. The k-meshes have 12 to 36 points.", "The Curie–Weiss temperature is much rougher than an ordering temperature, and can have the wrong sign where couplings compete.", "A coupling's neighbours are the number of such pairs that an atom of its first site has, on average.", "With the same couplings, quantum spins S would have mean-field and Curie–Weiss temperatures (S + 1)/S times as large as these classical ones.", "The remaining notes are on the crystal's structure and ground state.", "Without a U, the gap in r²SCAN+rVV10 of a compound with moments on an open d shell can be several times too narrow.", "r²SCAN+rVV10 can choose the wrong magnetic order, or give one to a crystal that really has none."], "caution": "Some of these results are doubtful; see the notes after them.", "values": {"neel_temperature_K": 6.0, "mean_field_temperature_K": 14, "curie_weiss_temperature_K": -15, "model_keeps_the_order": true, "magnon_bandwidth_meV": 7.5, "fastest_magnon_speed_km_per_s": 5.9, "mean_spins_with_what_they_induce_μB": {"Nb": 1.0}, "chief_couplings": [{"pair": "Nb–Nb", "distance_Å": 7.06, "neighbours": 8, "spins": "half opposed", "J_meV": -0.01}, {"pair": "Nb–Nb", "distance_Å": 7.25, "neighbours": 4, "spins": "opposed", "J_meV": -0.93}]}, "structure": {"cell": {"a": 7.246, "c": 9.728}, "sites": [["Cs", "4d", 0, 0.5, 0.25], ["Nb", "2a", 0, 0, 0], ["Cl", "8h", 0.2401, 0.2401, 0], ["F", "4e", 0, 0, 0.1961]], "relaxed_in": "r²SCAN+rVV10", "starting_structure": "a calculated one from the Alexandria database"}, "ground_state": {"method": "r²SCAN+rVV10", "program": "dft", "energy_above_hull_meV_per_atom": 0, "magnetic_order": "antiferromagnetic"}, "notes_on_the_results": {"notes": ["They are fitted to E = −Σ J e·e over pairs of unit vectors, so a positive J favours parallel spins. There are 2 couplings, out to 7.2 Å, which take in those of longer bonds. The fit misses the energies by 0.00 meV per spin, where those energies span 3.8 meV per spin.", "All of one atom's couplings add up to: Nb +3.73 meV. In such a sum each counts as positive where it favours this order. In the model, parallel spins lie 3.8 meV per spin above this order, with the structure held.", "In the model this order is stable against every small turn, so no spiral, canting or other order lies lower.", "In one direction its order has next to no stiffness, since its layers or chains are hardly coupled or since couplings cancel, and a lone layer or chain of such spins never quite orders. So the Monte Carlo's figure is only an estimate: the temperature at which the order spreads across the finite sample that was simulated, or across one of its layers. Whether and where the real crystal orders would depend on its anisotropy and on quantum fluctuations, which are left out.", "The magnons are from linear spin-wave theory without anisotropy. The long waves' speed in the slowest direction couldn't be settled."]}, "run_times": {"this_property": ["r²SCAN+rVV10 single point, 8 runs (spin-polarised): from 8 s (18 atoms, 24 k-points) to 33 s (36 atoms, 12 k-points) on 16 vCPUs, summing to 2.2 min.", "r²SCAN+rVV10 single point, 2 runs (18 atoms, 36 k-points, spin-polarised): 22 s each on 4 vCPUs (Intel Xeon).", "UppASD, classical Heisenberg Monte Carlo temperature scan with the model's ground state and spin waves (2 spins and 12 couplings per cell, supercells of some thousands of spins): 32 s on 16 vCPUs (Intel Xeon).", "Together these used 47 vCPU-minutes."]}}